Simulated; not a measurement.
{"formula": "Rb3K5H8", "space_group": "R-3m", "property": "lattice thermal conductivity", "of": {"temperature_K": 300}, "method": {"name": "the phonons' Boltzmann equation with three-phonon, four-phonon and isotope scattering, and wave-like tunnelling between branches, on forces from r²SCAN", "program": "The DFT code, phono3py 4.13 and FourPhonon 1.3, with our own scripts for the force constants", "known_error": "In our test of r²SCAN near 300 K on 7 crystals with such strongly damped phonons, it was typically a factor of 1.4 from the measured value, and mostly too low. None of those was a metal or a magnet, or held hydrogen."}, "notes": ["Rb and K are ordered here on sites with like surroundings, over which a real sample may mix them at random. The conductivity is the ordered model's. Scattering by disorder is left out, so the disordered alloy's may be several times lower, above all where it mixes unlike masses.", "The conductivity is a mean over directions, for the perfect lattice as it is at 0 K, whether or not that survives to this temperature.", "The force constants were fitted to the forces in 84 randomly displaced supercells, with Born charges found by perturbation theory with r²SCAN.", "The strongest bonds set the cubic forces' share, which says little of a loosely held atom.", "The carriers' medians are weighted by the heat that each mode carries, and that of the free path needn't be the product of the other two. These medians follow whichever modes still carry the heat, so more scattering can raise them.", "Branches are counted from the lowest at each wavevector.", "The phonons' mesh has 441 wavevectors, and a listed mode's share of the heat is that of all its equivalent wavevectors together. The modes nearest Γ also stand for the longer waves that the mesh misses, so their shares, and those of the lowest frequencies, depend on the mesh.", "Tunnelling between branches is in the conductivity, and is left out of the shares of the heat and of the medians.", "This cell is nearly made up of copies of a smaller one, whose branches it folds together, so tunnelling's share isn't settled. In our test, on structures that a learned potential relaxed and with its forces, practically pure MgO, Si and AlN in cells of 16 to 64 atoms got 11 to 25% less conductivity than in their own cells, and up to 22% of it counted as tunnelling, against under 1%.", "Hydrogen's zero-point motion is large, and its effect on the force constants is left out. In our test, r²SCAN gave LiH 1.5 times its measured conductivity, and NaH 3 times a pressed pellet's.", "Wavevectors q are in the reciprocal axes of the conventional cell.", "The remaining notes are on the crystal's structure and ground state.", "The gap in r²SCAN is typically 20 to 30% too narrow, by our tests."], "caution": "Some of these results are doubtful; see the notes after them.", "structure": {"cell": {"a": 8.19, "c": 20.078}, "sites": [["Rb", "9d", 0.5, 0, 0.5], ["K", "3a", 0, 0, 0], ["K", "3b", 0, 0, 0.5], ["K", "9e", 0.5, 0, 0], ["H", "6c", 0, 0, 0.2544], ["H", "18h", 0.1639, 0.8361, 0.5861]], "relaxed_in": "r²SCAN", "starting_structure": "a calculated one from the Alexandria database"}, "values": {"conductivity_W_per_m_K": 2.1, "conductivity_by_axis_W_per_m_K": {"a": 2.1, "b": 2.1, "c": 2.1}, "isotopically_pure_conductivity_W_per_m_K": 2.1, "conductivity_in_100_nm_grains_W_per_m_K": 1.6, "conductivity_by_axis_within_one_100_nm_grain_W_per_m_K": {"a": 1.6, "b": 1.6, "c": 1.5}, "frequency_below_which_heat_is_carried_in_100_nm_grains_cm-1": {"50%": 48, "90%": 110}, "percent_of_heat_by_the_lowest_three_branches_in_100_nm_grains": 56, "lattice_thermal_diffusivity_mm2_per_s": 1.6, "isochoric_heat_capacity_MJ_per_m3_K": 1.3, "heat_carriers": {"median_free_path_nm": 23, "median_speed_km_per_s": 1.8, "median_lifetime_ps": 11, "percent_of_heat_capacity_that_carries_half_the_heat": 1.5}, "frequency_below_which_heat_is_carried_cm-1": {"50%": 40, "90%": 101}, "percent_of_heat_by_frequency_cm-1": {"0 to 20": 19, "20 to 40": 32, "40 to 60": 21, "60 to 80": 9, "80 to 100": 9, "100 to 120": 7, "over 120": 4}, "percent_of_heat_by_branch": {"1": 29, "2": 18, "3": 19, "4": 3, "5": 1, "6": 3, "7 to 48": 27}, "modes_that_carry_the_most_heat": [{"branch": 1, "at": "q = (0, 1/7, 1/3)", "equivalent_wavevectors": 6, "frequency_cm-1": 18, "speed_km_per_s": 1.9, "lifetime_ps": 120, "percent_of_heat": 5.5}, {"branch": 2, "at": "q = (0, 1/7, 1/3)", "equivalent_wavevectors": 6, "frequency_cm-1": 18, "speed_km_per_s": 2.0, "lifetime_ps": 100, "percent_of_heat": 4.8}, {"branch": 3, "at": "q = (0, 0, 1/3)", "equivalent_wavevectors": 2, "frequency_cm-1": 20, "speed_km_per_s": 3.5, "lifetime_ps": 70, "percent_of_heat": 3.7}, {"branch": 3, "at": "q = (1/7, 0, 0)", "equivalent_wavevectors": 6, "frequency_cm-1": 24, "speed_km_per_s": 3.5, "lifetime_ps": 18, "percent_of_heat": 3.3}, {"branch": 1, "at": "q = (1/7, 1/7, 0)", "equivalent_wavevectors": 6, "frequency_cm-1": 24, "speed_km_per_s": 2.0, "lifetime_ps": 72, "percent_of_heat": 3.1}, {"branch": 3, "at": "q = (1/7, 0, 1/3)", "equivalent_wavevectors": 6, "frequency_cm-1": 31, "speed_km_per_s": 3.3, "lifetime_ps": 19, "percent_of_heat": 2.6}, {"branch": 1, "at": "q = (1/7, 0, 2/3)", "equivalent_wavevectors": 6, "frequency_cm-1": 27, "speed_km_per_s": 2.0, "lifetime_ps": 52, "percent_of_heat": 2.0}, {"branch": 1, "at": "q = (1/7, 1/7, 2/3)", "equivalent_wavevectors": 12, "frequency_cm-1": 32, "speed_km_per_s": 1.8, "lifetime_ps": 28, "percent_of_heat": 1.6}], "heat_capacity_weighted_anharmonic_linewidth_percent_of_frequency": 7.3, "cubic_forces_at_classical_thermal_displacements_percent_of_harmonic": 27, "four_phonon_percent_of_heat_carrying_phonons_scattering": 14, "tunnelling_percent_of_conductivity": null}, "ground_state": {"method": "r²SCAN", "program": "dft", "energy_above_hull_meV_per_atom": 5, "magnetic_order": "none"}, "notes_on_the_results": {"notes": ["The conductivity would be 16% higher without four-phonon scattering, and 1% lower in the relaxation-time approximation.", "Our own correction for the longest sound waves, which phono3py's mesh samples poorly, gives 10% of the conductivity.", "The grains' walls are taken to scatter every phonon. The conductivity in grains includes 0.24 W/(m K) of tunnelling, which was calculated again with the walls' scattering added to the modes' widths. The values by axis within one grain include tunnelling.", "Tunnelling isn't calculated again for the mean values without four-phonon scattering and with one isotope of each element, but is held at 0.24 W/(m K).", "By the fitted force constants, the lowest optical mode at Γ is 54 cm⁻¹, moving the atoms mostly perpendicular to c, with 100% of its kinetic energy on Rb; and the lowest mode of the waves that double the cell, at q = (0, 0, 3/2), is 44 cm⁻¹, moving the atoms mostly perpendicular to c, with 93% of its kinetic energy on Rb. A mode can be low because its atoms are heavy, so these shares needn't show which atom is held most loosely.", "At 300 K its phonons are strongly damped. Heat then also shifts their frequencies, which is left out, and can change the value by a third or more.", "A separate calculation of its harmonic spectrum, by frozen waves, found no imaginary mode at its own wavevectors."]}, "run_times": {"this_property": ["Drawing of randomly displaced supercells: 1 s on 4 vCPUs (AMD EPYC).", "r²SCAN single point, 10 runs (48 atoms, 4 k-points): 12 to 30 s each on 4 vCPUs, summing to 4.0 min.", "r²SCAN single point, 78 runs: from 6 s (48 atoms, 2×2×2 k-mesh) to 24 s (64 atoms, 2×2×2 k-mesh) on 16 vCPUs, summing to 14 min.", "r²SCAN DFPT permittivity and Born charges with their ground state (16 atoms, 3×3×3 k-mesh, further k-points of its own for the field's response): 12 s on 16 vCPUs (Intel Xeon).", "phono3py and FourPhonon, phonon Boltzmann transport with three-phonon scattering and randomly sampled four-phonon processes, after a fit of force constants to given forces (16 atoms, 441 three-phonon q-points): 3.0 min on 16 vCPUs (Intel Xeon).", "Together these used 4.9 vCPU-hours."]}}